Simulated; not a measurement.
{"formula": "TlCuTiSe3", "space_group": "P2_1/m", "property": "effective masses", "method": {"name": "r²SCAN without spin–orbit coupling or phonons, as the bare bands' conductivity masses, averaged over each edge's carriers at 300 K", "program": "The DFT code and BoltzTraP2 26.3.1"}, "notes": ["A carrier's mass is the harmonic mean over directions.", "The distance to the next band is the least at one k-point, among the states within 0.1 eV of the edge.", "Spin–orbit coupling on its heavy atoms can change the masses markedly.", "Coordinates of k are in the reciprocal axes of the conventional cell.", "The remaining notes are on the crystal's structure and ground state.", "r²SCAN puts Cu's and Ag's filled d levels too high, so such a compound's gap is typically 0.6 to 1.1 eV too narrow, and can close."], "caution": "Some of these results are doubtful; see the notes after them.", "values": {"electron_mass_mₑ": 1.5, "electron_masses_by_direction_mₑ": {"along b": 0.66, "at 7° from c": 3.2, "at 7° from the normal to the bc plane": 6.0}, "electron_density_of_states_mass_mₑ": 2.7, "effective_density_of_conduction_states_at_300_K_per_cm3": 1.1e+20, "conduction_bottom_at": "near k = (0.26, 0, 0.04)", "distance_to_the_next_conduction_band_eV": 0.01, "hole_mass_mₑ": 0.95, "hole_masses_by_direction_mₑ": {"along b": 0.42, "at 3° from [101]": 1.3, "at 14° from [10−1]": 22}, "hole_density_of_states_mass_mₑ": 2.3, "effective_density_of_valence_states_at_300_K_per_cm3": 8.6e+19, "valence_top_at": "zone-boundary point k = (0.5, 0, −0.5)", "distance_to_the_next_valence_band_eV": 0.02}, "structure": {"cell": {"a": 8.206, "b": 3.749, "c": 9.846, "beta": 113.18}, "sites": [["Tl", "2e", 0.2332, 0.25, 0.2188], ["Cu", "2e", 0.4228, 0.25, 0.8971], ["Ti", "2e", 0.8014, 0.25, 0.3317], ["Se", "2e", 0.4039, 0.25, 0.6487], ["Se", "2e", 0.7446, 0.25, 0.0641], ["Se", "2e", 0.9588, 0.25, 0.6246]], "relaxed_in": "r²SCAN", "starting_structure": "a calculated one, made by putting other elements into a structure from the Materials Project or the Crystallography Open Database and relaxing it with the learned potential PET-OMat"}, "ground_state": {"method": "r²SCAN", "program": "dft", "energy_above_hull_meV_per_atom": 7, "magnetic_order": "none"}, "notes_on_the_results": {"notes": ["The gap of these bands, 0.35 eV, is well under HSE06's with spin–orbit coupling, 0.77, so their edges may be other states than the real ones, or have other shapes."], "on_the_method": {"known_error": "These bands' gap is far from HSE06's, which our tests don't cover, and a light band's mass can then be off by a factor of two or more."}}, "run_times": {"this_property": ["r²SCAN single point with band energies, 6 runs (12 atoms, 84 k-points): from 8 s (bands at 178 k-points) to 38 s (bands at 252 k-points) on 16 vCPUs, summing to 1.9 min.", "r²SCAN single point with band energies (12 atoms, 84 k-points, bands at 1 k-point): 32 s on 4 vCPUs (Intel Xeon).", "BoltzTraP2, band interpolation and Boltzmann transport (12 atoms, 6 bands, 681 irreducible k-points): 28 s on 4 vCPUs (AMD EPYC).", "Together these used 34 vCPU-minutes."]}}